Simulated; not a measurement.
{"formula": "Li4AgCrCl8", "space_group": "Cmmm", "property": "relaxed structure and formation energy", "method": {"name": "r²SCAN+U (U = 1 eV on Cr)", "program": "dft", "known_error": "On oxides and halides with a U in our tests, it missed measured formation enthalpies by 0.03 eV per atom and volumes by 1% on average. Its competing phases and elements may have used any of our builds. Put on one zero, their energies agreed within 0.13 meV per atom in nine of ten, but about one magnetic run in fifty ended in another state."}, "notes": ["A learned potential took the relaxation's first steps, and DFT finished it. No distortion of lower symmetry was looked for, except any that an order of spins or orbitals brings, so the crystal may be unstable against one.", "The hull is built from a list of measured and predicted phases of these elements, in the same method. Most of those were relaxed by a learned potential and then loosely by DFT, which in a few left the potential's cell as it was.", "The energies of the metals with a U, and of O₂, F₂ and Cl₂, each have a shift that is fitted to measured formation enthalpies.", "A label such as Cl1 counts that element's sites, in the structure's order.", "The formation energy is relative to bcc Li, fcc Ag, Cr's fitted energy and Cl₂'s fitted energy.", "Our list of phases has no other structure of this formula, so none was compared.", "In our tests on five chlorides and bromides, the gap in r²SCAN with a U was up to 1.5 eV too narrow.", "r²SCAN+U can choose the wrong magnetic order, or give one to a crystal that really has none."], "caution": "Some of these results are doubtful; see the notes after them.", "values": {"formation_energy_eV_per_atom": -1.661, "energy_above_hull_meV_per_atom": 15, "band_gap_eV": 1.72, "gap_is_direct": false, "least_direct_gap_eV": 1.77, "density_g_per_cm3": 2.82, "volume_Å3_per_atom": 19.8, "magnetic_order": "ferromagnetic", "kind_of_order_is_decided_in_this_method": false, "net_moment_μB_per_formula_unit": 3.0, "dimensions_of_bonding": 3, "is_polar": false, "nearest_neighbours_Å": {"Cr–Cl": 2.36, "Li–Cl": 2.52, "Ag–Cl": 2.71}, "neighbours": {"Li": "6 Cl (2 at 2.52, 2 at 2.58 and 2 at 2.71 Å) [LiCl₆ octahedron, angles 78 to 98°]", "Ag": "6 Cl (2 at 2.71 and 4 at 2.72 Å) [AgCl₆ octahedron, angles 78 to 102°]", "Cr": "6 Cl at 2.36 Å [CrCl₆ octahedron]", "Cl1": "4 Li at 2.52 Å and 1 Ag at 2.71 Å", "Cl2": "1 Cr at 2.36 Å and 4 Li at 2.71 Å", "Cl3": "1 Cr at 2.36 Å, 2 Li at 2.58 Å and 1 Ag at 2.72 Å"}, "shortest_distances_of_other_pairs_Å": {"Li–Li": 3.5, "Li–Ag": 3.58, "Li–Cr": 3.72, "Ag–Cr": 3.76}, "lowest_mixture_of_other_formulas": [{"formula": "Li5CrCl8", "space_group": "Cmmm", "share_of_atoms": 0.8, "formation_energy_eV_per_atom": -1.88, "structure_is_from": "the Materials Project"}, {"formula": "AgCl", "space_group": "Fm-3m", "share_of_atoms": 0.143, "formation_energy_eV_per_atom": -0.63, "structure_is_from": "the Materials Project"}, {"formula": "CrCl3", "space_group": "R-3", "share_of_atoms": 0.057, "formation_energy_eV_per_atom": -1.42, "structure_is_from": "the Materials Project"}], "energy_above_that_mixture_meV_per_atom": 15}, "structure": {"cell": {"a": 7.227, "b": 10.198, "c": 7.522}, "sites": [["Li", "8m", 0.25, 0.25, 0.2329], ["Ag", "2a", 0, 0, 0], ["Cr", "2d", 0, 0, 0.5], ["Cl", "4i", 0, 0.2655, 0], ["Cl", "4j", 0, 0.2317, 0.5], ["Cl", "8o", 0.2361, 0, 0.2823]], "relaxed_in": "r²SCAN+U (U = 1 eV on Cr)", "before_relaxation": {"source": "a calculated one, made by putting other elements into a structure from the Materials Project or the Crystallography Open Database and relaxing it with the learned potential PET-OMat", "space_group": "Cmmm", "cell": {"a": 7.333, "b": 10.369, "c": 7.553}, "sites": [["Li", "8m", 0.25, 0.25, 0.2331], ["Ag", "2a", 0, 0, 0], ["Cr", "2d", 0, 0, 0.5], ["Cl", "4i", 0, 0.2638, 0], ["Cl", "4j", 0, 0.2283, 0.5], ["Cl", "8o", 0.2327, 0, 0.2831]]}}, "notes_on_the_results": {"notes": ["The lowest orders that were compared lie within 1 meV per magnetic atom of each other, so in this method the crystal would order only below about 10 K, if at all, unless other pairs of spins couple more strongly.", "Through its 6 Cl, Li shares edges with 4 Li, 2 Ag and 2 Cr, and corners with 6 Li (Li–Cl–Li 163 to 173°). Through its 6 Cl, Ag shares edges with 8 Li and 2 Cr. Through its 6 Cl, Cr shares edges with 8 Li and 2 Ag.", "The magnetic order is undecided, since the lowest states are too close to rank with confidence.", "Occupations of the d shells' natural orbitals, out of 1 for each spin, with U = 1 eV on Cr: Cr, majority 0.99 × 3, 0.38 × 2 and minority 0.26 × 2, 0.08, 0.07 × 2.", "The band gap runs from the top of the valence bands at the zone-boundary point k = (0, 1, 0) in the minority spin to the bottom of the conduction bands at the zone-boundary point k = (0.5, 0.5, 0.5) in the other. The least direct gap within one spin lies at the zone-boundary point k = (0.5, 0.5, 0.5). Here k is in the reciprocal axes of the conventional cell."]}, "run_times": {"relaxation_and_ground_state": ["r²SCAN+U single point, 8 runs (spin-polarised): from 12 s (14 atoms, 45 k-points, light settings) to 32 s (28 atoms, 24 k-points, light settings) on 4 vCPUs (Intel Xeon), summing to 2.7 min.", "r²SCAN+U single point, 5 runs (spin-polarised): from 11 s (14 atoms, 144 k-points) to 36 s (28 atoms, 24 k-points, light settings) on 16 vCPUs, summing to 1.7 min.", "r²SCAN+U relaxation (14 atoms, 45 k-points, spin-polarised, 5 steps): 12 s on 16 vCPUs (Intel Xeon).", "r²SCAN+U single point (14 atoms, 45 k-points, light settings): 14 s on 4 vCPUs (Intel Xeon).", "r²SCAN+U single point with band energies, 2 runs (14 atoms, 144 k-points, spin-polarised): 23 s (bands at 24 k-points) and 28 s (bands at 55 k-points) on 16 vCPUs (Intel Xeon).", "Together these used 56 vCPU-minutes."]}}